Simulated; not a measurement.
{"formula": "CsGdZnO3", "space_group": "Cmcm", "property": "orbital make-up of the electronic states", "method": {"name": "r²SCAN, with Löwdin's projections of the states", "program": "our DFT code", "known_error": "In our tests on 61 crystals, our DFT code and VASP agreed within 0.05 eV on a centre and 1 point on a share nine times in ten, but another choice of orbitals often changes a share by 10 to 60% of itself, and typically moves a centre by 0.1 eV, or by 0.3 for an early metal's d and 0.7 for a metal's p."}, "notes": ["Our DFT code projects the states on free atoms' orbitals, made orthogonal by Löwdin's method, and our own script averages over energy, so counts and shares are approximate.", "A shell's centre is the mean energy of the middle 80% of its filled states, over all its element's atoms, and its marks are the means around their 10% and 90% points. Its count includes its share of the bonds, so a formally empty shell has one too.", "What a shell has below the lowest energy that is counted, as in the 2s bands of N, O and F, is left out, so its count can be short.", "In our tests against measurement (in arXiv:1505.05245 and arXiv:2007.11150), r²SCAN put the d states of Zn and Cd 1.6 to 3.2 eV too high.", "r²SCAN puts Gd's filled 4f states about 3 eV too high, and its empty ones too low.", "Energies are from the valence-band top, and states are counted down to −12 eV, or −17 for Cs 5p and Zn 3d. A shell may have gaps between its marks, so its centre is a mean and needn't be a level. Weight in a distant band can pull a mark far out, and the centre too.", "The shares of the highest filled and the lowest empty state are means over any states that are degenerate with them. Those within 0.3 eV can differ, since a flatter band nearby can outweigh that state.", "The empty d shell of Cs isn't projected on, so the other atoms' shares take in part of that weight.", "The d shell of Gd is wide enough to take in part of the neighbours' states, so its weight in the filled states can be too high.", "These states are calculated without spin–orbit coupling, which would split Cs 5p and Gd 4f.", "The remaining notes are on the crystal's structure and ground state.", "The gap in r²SCAN is typically 20 to 30% too narrow, by our tests.", "r²SCAN can choose the wrong magnetic order, or give one to a crystal that really has none."], "caution": "Some of these results are doubtful; see the notes after them.", "values": {"filled_shells": {"Cs 5p": {"electrons_per_atom": 5.9, "centre_eV": -7.52, "lower_mark_eV": -8.2, "upper_mark_eV": -6.7}, "Gd 5d": {"electrons_per_atom": 1.3, "centre_eV": -2.45, "lower_mark_eV": -5.0, "upper_mark_eV": -1.1}, "Gd 4f": {"electrons_per_atom": 7.1, "centre_eV": -2.26, "lower_mark_eV": -2.5, "upper_mark_eV": -1.5}, "Zn 3d": {"electrons_per_atom": 9.9, "centre_eV": -5.15, "lower_mark_eV": -5.4, "upper_mark_eV": -3.2}, "O 2p": {"electrons_per_atom": 5.1, "centre_eV": -1.64, "lower_mark_eV": -4.1, "upper_mark_eV": -0.3}}, "shares_within_0.3_eV_of_the_valence_band_top_percent": {"O 2p": 82, "Zn 3d": 7, "Gd 4f": 7, "the rest": 4}, "shares_within_0.3_eV_of_the_conduction_band_bottom_percent": {"O 2p": 7, "Gd 5d": 3, "Zn 3d": 1, "the rest": 90}, "shares_of_the_highest_filled_state_percent": {"O 2p": 83, "Gd 4f": 8, "Zn 3d": 6, "the rest": 3}, "shares_of_the_lowest_empty_state_percent": {"O 2p": 4, "Gd 5d": 3, "Zn 3d": 1, "the rest": 92}}, "structure": {"cell": {"a": 3.607, "b": 13.329, "c": 9.272}, "sites": [["Cs", "4c", 0, 0.2726, 0.25], ["Gd", "4a", 0, 0, 0], ["Zn", "4c", 0, 0.5498, 0.25], ["O", "4c", 0, 0.9687, 0.25], ["O", "8f", 0, 0.3967, 0.5597]], "relaxed_in": "r²SCAN", "starting_structure": "a calculated one, made by putting other elements into a structure from the Materials Project or the Crystallography Open Database and relaxing it with the learned potential PET-OMat"}, "ground_state": {"method": "r²SCAN", "program": "our DFT code", "energy_above_hull_meV_per_atom": 22, "magnetic_order": "antiferromagnetic"}, "notes_on_the_results": {"notes": ["The highest energy at which Cs 5p holds most of the states is −6.57 eV, and the next band begins 1.05 eV above that.", "The rest of the states lies in shells that aren't named, such as most elements' outer s, or in no orbital, as between the atoms. At the conduction-band bottom it is so large that the named shells are a poor description. Most metals' empty p shells aren't projected on, so their neighbours' counts and shares take in part of that weight."]}, "run_times": {"this_property": ["Our DFT code, r²SCAN single point with density of states (24 atoms, 48 k-points, 432-point k-mesh for the density of states, spin-polarised): 51 s on 16 vCPUs (AMD EPYC)."]}}